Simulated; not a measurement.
{"formula": "VRhGe", "space_group": "P4/nmm", "property": "altermagnetism and spin splitting", "method": {"name": "r²SCAN", "program": "dft", "known_error": "Its classing of a given order agreed with a second analysis for all 137 antiferromagnets in our tests, so it is as sure as the calculated order and structure."}, "notes": ["In the calculated order, spins are opposed in all of the V–V pairs at 2.53 Å and in none at 3.58 Å. The real crystal's pattern can be another."], "caution": "The crystal's structure or ground state is in some doubt; see the notes after the results.", "structure": {"origin_choice": 2, "cell": {"a": 3.585, "c": 6.613}, "sites": [["V", "2a", 0.75, 0.25, 0], ["Rh", "2c", 0.25, 0.25, 0.3441], ["Ge", "2c", 0.25, 0.25, 0.7105]], "relaxed_in": "r²SCAN", "starting_structure": "a calculated one from the Alexandria database"}, "values": {"is_altermagnet": false, "largest_spin_moment_within_a_sphere_μB": 1.18}, "ground_state": {"method": "r²SCAN", "program": "dft", "energy_above_hull_meV_per_atom": 36, "magnetic_order": "antiferromagnetic"}, "notes_on_the_results": {"notes": ["It isn't an altermagnet, since an inversion takes one spin's atoms to the other's, which makes the two spins' bands the same at every k-point. None of the orders that were searched is one.", "The remaining notes are on the crystal's structure and ground state.", "The crystal lies 36 meV per atom above another structure of this formula, one built by analogy with a form of TaRhGe, in space group Pnma.", "Only some starts reach its moments, and DFT often gives such a metal moments that the real one lacks, so this one's may not be real."]}}